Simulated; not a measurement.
{"what": "The passage of one C atom through monolayer h-BN with a six-atom hole (one ring).", "series": ["Non-metal atoms through monolayer h-BN with a six-atom hole (one ring) (the atom changes)", "C atoms through openings in monolayer h-BN (the opening changes)", "C atoms through sheets with a six-atom hole (one ring) (the sheet changes)"], "method": "Plane-wave PAW DFT in VASP 6.6.1, with Gaussian smearing of 0.01 eV, and a correction of the energy for the cell's dipole. Structures, and every value that names no other method, are from r²SCAN+rVV10 on Γ alone, at its own lattice constant. Structures, paths and vibrations are on quicker settings (450 eV, coarser grids and softer datasets), and the values under energies are single points at 500 eV. At each minimum and top the next lower total moment was tried too. So was the next higher, if the free guest and the empty sheet have that much, if moments were opposed, or if the gap for turning a spin was under 1.2 eV. Where a low-lying state had two or more unpaired electrons on separate atoms, one start with those opposed was tried as well. The values of HSE06+D3(BJ), rev-vdW-DF2, RPBE+D3(0) are single points at those structures, from r²SCAN+rVV10's lowest spin state and any of another total within 0.4 eV, and not their own minima or saddles. D3 is added by the library dftd3, with no three-body term. The periodic cell is neutral, with one guest, and the sheet free-standing, with no substrate or field. Spin is collinear, with no spin–orbit coupling. Energies are static, with no zero-point or thermal terms, except where they say so.", "search": "The learned potential PET-MAD-S 1.6 proposed the structures: it dropped the atom on up to ten spots of each face (or of one, where they're alike) and put it at 16 random places in the sheet, all within 3.5 Å of the defect's middle. The minima and tops given here were then relaxed in r²SCAN+rVV10, with every atom free and the cell fixed, by our own optimiser. A hop's images were roughly relaxed across it, each with a spring to its proposed place, and its saddle was then converged with no spring. A saddle's order was tested only in the guest's own vibrations. The atom was also dropped into the widest channel in r²SCAN+rVV10 itself, and straight over the potential's best landing if that lay within the sheet and no other drop had reached it. The path is the lowest over all those hops, which may be joined through copies by symmetry. Hops that looked far lower than the highest weren't climbed. No path was tried on which the atom stays behind in place of one of the sheet's, or carries one away, so a lower route may exist.", "lab_check": "This kind missed its only measured barrier: r²SCAN+rVV10 gives 4.2 eV for H through flat graphene, four times the 1.0 eV that one lab infers for it (Sun et al., arXiv:1912.09220), perhaps of another process. H's binding to graphene is within 3% of a value inferred from its lifetime on graphite, and Si's bond in graphene's vacancy within 4% of its imaged length. Six of seven observed sites or moments are right. The exception is H on h-BN, which is seen on B in a thin film, and here rests unbonded. Nothing is checked for the chalcogenides, or for a barrier at a defect.", "known_errors": "The search can miss a lower path or minimum. Two random cases that were searched again, harder and from another seed, gave the same within 1 meV, which is too few to say how often. The cell's size is still untested for atoms. The other functionals are at the main one's lattice constant, so part of their spread is strain. In graphene and h-BN, RPBE gains about 0.8 eV for each Å by which the sheet's bonds lengthen in all, which can be most of a low barrier, and rev-vdW-DF2 a third of that. ", "definitions": "A minimum counts if the guest has pulled none of the sheet's atoms from its place and lies within 4.3 Å of the defect's axis, or else only where no other was found. A landing is the lowest such one that an atom dropped from that side relaxed into, which can lie within the sheet, or any lower one on the paths at over 0.5 Å from the middle on that side, if the way from there has the same top. A barrier is the path's top over that landing, so it leaves out the energy to get away again afterwards. The binding energy is the free atom's and the empty sheet's, less that of the deepest minimum that counts, which needn't lie on the path. A height is over the sheet's middle plane, as that lies about the atom. ", "empty_sheet": {"cell": "B33N33", "lattice_constant_A": 2.498, "faces_are_alike": true, "widest_straight_channel_radius_to_the_nuclei_A": 2.83, "buckling_A": 0.04, "cell_moment_muB": 0, "gap_between_the_cells_levels_at_Γ_eV": {"r²SCAN+rVV10": 3.07, "HSE06+D3(BJ)": 3.99}, "about": "It was relaxed from the lowest form that an earlier search, in our DFT code, had found from starts near the plain cut. One whose atoms have hopped to other sites could be lower.", "largest_move_as_the_opening_relaxed_A": 0.34}, "free_atom_moment_muB": {"r²SCAN+rVV10": 2.0, "HSE06+D3(BJ)": 2.0, "rev-vdW-DF2": 2.0, "RPBE+D3(0)": 2.0}, "outcome": "From above the atom relaxes as far as it does from below, so no barrier was found on the way in. What holds it back is the depth of its minimum. In r²SCAN+rVV10 the opening holds the atom 5.2 eV more tightly than the perfect sheet's face does, so getting away costs more than passing.", "energies": {"barrier_from_above_eV": {"r²SCAN+rVV10": 0.0}, "binding_energy_eV": {"r²SCAN+rVV10": 6.29, "HSE06+D3(BJ)": 6.32, "rev-vdW-DF2": 6.36, "RPBE+D3(0)": 6.15}, "deepest_minimum_over_an_adatom_on_the_perfect_sheet_eV": {"r²SCAN+rVV10": -5.23, "HSE06+D3(BJ)": -5.32, "rev-vdW-DF2": -5.21, "RPBE+D3(0)": -5.12}}, "agreement": {"binding_energy": "The 4 functionals span 0.21 eV (3% of r²SCAN+rVV10's value), and agree on the sign."}, "landing_from_above": {"height_A": 0.02, "nearest_neighbours_A": {"N": [1.42], "B": [1.62]}, "moment_in_the_guest's_paw_sphere_muB": 0.83, "guest_bader_charge_e": -0.2, "largest_move_of_a_sheet_atom_A": 0.42, "cell_moment_muB": {"r²SCAN+rVV10": 2.0, "HSE06+D3(BJ)": 2.0, "rev-vdW-DF2": 2.0, "RPBE+D3(0)": 2.0}, "gap_between_the_cells_levels_at_Γ_eV": {"r²SCAN+rVV10": 1.71, "HSE06+D3(BJ)": 2.34}}, "held_in_the_widest_channel": {"about": "In r²SCAN+rVV10 on the quicker settings, with the atom held at the height at which that is narrowest, and all else roughly relaxed on a spring. It needn't be a minimum or a saddle.", "over_the_free_atom_eV": -1.61}, "structures": {"about": "Cartesian positions in Å, from r²SCAN+rVV10, of the guest and then of 24 of the sheet's atoms about its way.", "cell": [[14.99, 0.0, 0.0], [-7.495, 12.982, 0.0], [0.0, 0.0, 14.0]], "empty": ["B -1.15 3.59 0.01", "N 0.00 2.83 0.00", "B 2.53 -2.79 0.01", "N 2.45 -1.42 0.00", "B 2.79 1.61 -0.01", "N 3.76 0.70 -0.01", "B 1.15 3.59 -0.01", "N 2.48 2.91 -0.02", "B 3.68 -0.80 0.00", "B -5.00 -2.89 -0.01", "N -3.75 -3.60 -0.01", "N -5.00 -1.45 -0.01", "B -5.03 1.44 0.01", "N -3.76 0.70 0.01", "B -1.27 -5.08 0.00", "B -2.53 -2.79 -0.01", "N -1.28 -3.61 0.00", "B -3.68 -0.80 0.00", "N -2.45 -1.42 0.00", "B -2.79 1.61 0.01", "B -3.76 3.64 0.02", "N -2.48 2.91 0.02", "B 0.00 -3.22 0.00", "N 1.28 -3.61 0.01"], "landing_from_above": ["C -1.70 -0.11 0.01", "B -1.16 3.48 0.01", "N 0.06 2.82 0.01", "B 2.56 -2.82 0.02", "N 2.43 -1.45 0.01", "B 2.76 1.64 0.01", "N 3.72 0.70 -0.01", "B 1.18 3.61 0.01", "N 2.51 2.95 0.01", "B 3.65 -0.80 0.00", "B -5.02 -2.86 -0.01", "N -3.72 -3.51 0.00", "N -5.07 -1.44 -0.03", "B -5.07 1.45 -0.03", "N -3.87 0.72 -0.03", "B -1.24 -5.02 0.02", "B -2.49 -2.71 0.01", "N -1.24 -3.50 0.02", "B -3.88 -0.69 -0.02", "N -2.53 -1.26 0.00", "B -2.53 1.28 0.00", "B -3.70 3.51 0.00", "N -2.45 2.74 0.01", "B 0.07 -3.19 0.02", "N 1.31 -3.64 0.03"]}, "run_times": ["r²SCAN+rVV10 relaxations of the perfect sheet's unit in VASP, at eight lattice constants (2 atoms): 412 s on 8 vCPUs (AMD EPYC).", "r²SCAN+rVV10 relaxation in VASP, with any trials of other spin states, 6 runs (66 to 67 atoms): 265 to 13,432 s each on 16 vCPUs (AMD EPYC, Intel Xeon).", "a search for resting places and paths, by the learned potential PET-MAD-S 1.6 (67 atoms): 158 s on 8 vCPUs (AMD EPYC).", "r²SCAN+rVV10 relaxation of one image across its path, in VASP (67 atoms): 2,089 s on 16 vCPUs (AMD EPYC).", "single points in VASP, with any trials of other spin states, by r²SCAN+rVV10, rev-vdW-DF2, RPBE+D3(0), 2 runs (66 to 67 atoms): 318 to 2,229 s each on 16 vCPUs (AMD EPYC).", "single points in VASP, with any trials of other spin states, by r²SCAN+rVV10, HSE06+D3(BJ), 2 runs (66 to 67 atoms): 287 to 2,274 s each on 32 vCPUs (Intel Xeon).", "single points in VASP, with any trials of other spin states, by r²SCAN+rVV10, rev-vdW-DF2, RPBE+D3(0) (1 atoms): 445 s on 8 vCPUs (AMD EPYC).", "single points in VASP, with any trials of other spin states, by r²SCAN+rVV10, HSE06+D3(BJ) (1 atoms): 322 s on 8 vCPUs (AMD EPYC).", "single points in VASP, with any trials of other spin states, by r²SCAN+rVV10 (1 atoms): 150 s on 8 vCPUs (AMD EPYC)."]}